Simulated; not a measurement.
{"formula": "Y2AsO", "space_group": "Pmmn", "property": "electric field gradients and quadrupole couplings", "method": {"name": "r²SCAN", "program": "dft", "known_error": "In our tests on 74 crystals, 83 quadrupole couplings of various elements lay typically 10% from the measured ones, and within 25% four times in five, though small ones can be far off."}, "notes": ["The gradients are for atoms at rest. Vzz is the tensor's principal value of largest size. A coupling is the size of eQVzz/h, for the isotope's tabulated quadrupole moment Q (Stone, IAEA, INDC(NDS)-0833, 2021). A site's number counts its element's sites in the structure's order."], "caution": "Some of these results are doubtful; see the notes after them.", "structure": {"origin_choice": 2, "cell": {"a": 3.858, "b": 4.171, "c": 10.424}, "sites": [["Y", "2a", 0.25, 0.25, 0.106], ["Y", "2b", 0.25, 0.75, 0.4026], ["As", "2a", 0.25, 0.25, 0.8239], ["O", "2a", 0.25, 0.25, 0.4822]], "relaxed_in": "r²SCAN", "starting_structure": "a calculated one from the Alexandria database"}, "values": {"sites": {"Y1": {"Vzz_1e21_V_per_m2": 7.27, "asymmetry": 0.06}, "Y2": {"Vzz_1e21_V_per_m2": 3.98, "asymmetry": 0.13}, "As": {"Vzz_1e21_V_per_m2": 3.16, "asymmetry": 0.69, "Vzz_axis": "along c (towards a neighbouring Y)", "isotope": "75As", "quadrupole_coupling_size_MHz": 23.7, "highest_NQR_line_MHz": 12.8}, "O": {"Vzz_1e21_V_per_m2": 0.91, "asymmetry": 0.12, "isotope": "17O", "quadrupole_coupling_size_MHz": 0.56, "highest_NQR_line_MHz": 0.168}}}, "ground_state": {"method": "r²SCAN", "program": "dft", "energy_above_hull_meV_per_atom": 44, "magnetic_order": "none"}, "notes_on_the_results": {"notes": ["By Löwdin's projections, As's p orbital along the axis of Vzz holds 1.35 electrons, and the two across it 1.37 each on average. These counts move charge from anions to cations, so they compare only between sites with like neighbours, and to about 0.03 electron. In our tests an imbalance of under 0.2 electron followed the gradient poorly.", "At Y1, Y2 and O, a coarser mesh of k-points may change the gradient by up to a quarter, or by 0.04 × 10²¹ V/m² where it is small."]}, "run_times": {"this_property": ["r²SCAN single point with electric field gradients, 2 runs (8 atoms): 10 s (1,056 k-points) and 17 s (2,340 k-points) on 16 vCPUs (AMD EPYC).", "r²SCAN single point (8 atoms, 528 k-points, spin-polarised): 30 s on 16 vCPUs (AMD EPYC).", "Together these used 15 vCPU-minutes."]}}